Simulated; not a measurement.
{"formula": "Hg2Te2O7", "space_group": "C2/c", "property": "elastic stiffness", "method": {"name": "r²SCAN, from the stresses under strains of about 1% with the atoms relaxed, at 0 K", "program": "dft", "known_error": "In our tests of r²SCAN on semiconductors and insulators without moments, the bulk modulus was typically 6% from the measured one (167 crystals), and the shear modulus 4%, mostly too high (57)."}, "notes": ["The constants are the independent ones, in Voigt's notation, with x along a and y in the plane of a and b.", "The first three moduli are a polycrystal's, as Hill's means of Reuss's and Voigt's bounds, and they give the sound speeds and the Debye temperature. The hydrostatic bulk modulus is a single crystal's, in the limit of zero pressure. The minimum conductivity is Cahill's estimate of what vibrations alone would carry in the same solid fully disordered, at high temperature, and isn't the crystal's.", "An elastically stable crystal can still have unstable vibrations.", "The values leave out spin–orbit coupling.", "The remaining notes are on the crystal's structure and ground state.", "The gap in r²SCAN is typically 20 to 30% too narrow, by our tests."], "structure": {"cell": {"a": 13.029, "b": 7.443, "c": 13.462, "beta": 112.71}, "sites": [["Hg", "4c", 0.25, 0.25, 0], ["Hg", "4d", 0.25, 0.25, 0.5], ["Hg", "4e", 0, 0.2017, 0.25], ["Hg", "4e", 0, 0.7255, 0.25], ["Te", "4a", 0, 0, 0], ["Te", "4b", 0, 0.5, 0], ["Te", "8f", 0.2269, 0.4943, 0.2556], ["O", "8f", 0.0393, 0.2512, 0.545], ["O", "8f", 0.0568, 0.4416, 0.1524], ["O", "8f", 0.0672, 0.0178, 0.397], ["O", "8f", 0.1437, 0.07, 0.1046], ["O", "8f", 0.147, 0.4754, 0.0017], ["O", "8f", 0.1682, 0.295, 0.7978], ["O", "8f", 0.1907, 0.3045, 0.3302]], "relaxed_in": "r²SCAN", "starting_structure": "a measured one from the Crystallography Open Database"}, "values": {"bulk_modulus_GPa": 87.2, "shear_modulus_GPa": 35.6, "young_modulus_GPa": 93.9, "poisson_ratio": 0.32, "elastically_stable": true, "elastic_constants_GPa": {"C11": 128, "C12": 43.1, "C13": 82.4, "C22": 171, "C23": 44.4, "C33": 171, "C44": 24.4, "C55": 45.0, "C66": 30.0, "C15": 21.1, "C25": -18.1, "C35": 38.6, "C46": 3.6}, "density_g_per_cm3": 8.48, "hydrostatic_bulk_modulus_GPa": 84.4, "bulk_modulus_bounds_GPa": [84.4, 90.0], "shear_modulus_bounds_GPa": [31.2, 39.9], "universal_anisotropy_index": 1.4, "bulk_over_shear_modulus": 2.45, "young_moduli_along_x_y_z_GPa": [83.9, 132, 95.4], "linear_compressibilities_along_x_y_z_per_TPa": [5.2, 3.2, 3.44], "longitudinal_sound_speed_km_per_s": 3.98, "transverse_sound_speed_km_per_s": 2.05, "mean_sound_speed_km_per_s": 2.29, "debye_temperature_K": 286, "minimum_lattice_thermal_conductivity_W_per_m_K": 0.79}, "ground_state": {"method": "r²SCAN", "program": "dft", "energy_above_hull_meV_per_atom": 6, "magnetic_order": "none"}, "run_times": {"this_property": ["r²SCAN relaxation in a fixed cell for the elastic constants, 9 runs (44 atoms, 32 k-points): from 50 s (4 steps) to 2.2 min (8 steps) on 16 vCPUs (Intel Xeon), summing to 12 min."]}}